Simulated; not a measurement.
{"formula": "Ca2Cu4GeP3", "space_group": "P-4m2", "property": "electric field gradients and quadrupole couplings", "method": {"name": "r²SCAN", "program": "dft", "known_error": "In our tests on 74 crystals, 83 quadrupole couplings of various elements lay typically 10% from the measured ones, and within 25% four times in five, though small ones can be far off."}, "notes": ["The gradients are for atoms at rest. Vzz is the tensor's principal value of largest size. A coupling is the size of eQVzz/h, for the isotope's tabulated quadrupole moment Q (Stone, IAEA, INDC(NDS)-0833, 2021). A site's number counts its element's sites in the structure's order."], "caution": "Some of these results are doubtful; see the notes after them.", "values": {"sites": {"Ca": {"Vzz_1e21_V_per_m2": 1.11, "asymmetry": 0.43, "isotope": "43Ca", "quadrupole_coupling_size_MHz": 1.09, "highest_NQR_line_MHz": 0.23}, "Cu1": {"Vzz_1e21_V_per_m2": 0.46, "asymmetry": 0.0, "Vzz_axis": "along c", "isotope": "63Cu", "quadrupole_coupling_size_MHz": 2.44, "highest_NQR_line_MHz": 1.22}, "Cu2": {"Vzz_1e21_V_per_m2": 0.44, "asymmetry": 0.0, "Vzz_axis": "along c", "isotope": "63Cu", "quadrupole_coupling_size_MHz": 2.36, "highest_NQR_line_MHz": 1.18}, "Cu3": {"Vzz_1e21_V_per_m2": -4.24, "asymmetry": 0.06, "Vzz_axis": "along c (towards a neighbouring P)", "isotope": "63Cu", "quadrupole_coupling_size_MHz": 22.6, "highest_NQR_line_MHz": 11.3}, "Ge": {"Vzz_1e21_V_per_m2": -18.6, "asymmetry": 0.0, "isotope": "73Ge", "quadrupole_coupling_size_MHz": 88.1, "highest_NQR_line_MHz": 14.7}, "P1": {"Vzz_1e21_V_per_m2": -5.07, "asymmetry": 0.0}, "P2": {"Vzz_1e21_V_per_m2": -0.25, "asymmetry": 0.53}}}, "structure": {"cell": {"a": 3.987, "c": 10.06}, "sites": [["Ca", "2g", 0, 0.5, 0.2389], ["Cu", "1a", 0, 0, 0], ["Cu", "1b", 0.5, 0.5, 0], ["Cu", "2g", 0, 0.5, 0.6399], ["Ge", "1c", 0.5, 0.5, 0.5], ["P", "1d", 0, 0, 0.5], ["P", "2g", 0, 0.5, 0.867]], "relaxed_in": "r²SCAN", "starting_structure": "a calculated one from the Alexandria database"}, "ground_state": {"method": "r²SCAN", "program": "dft", "energy_above_hull_meV_per_atom": 43, "magnetic_order": "none"}, "notes_on_the_results": {"notes": ["By Löwdin's projections, Cu1's d orbitals hold 9.73 electrons, and dxy + dx²−y² − (dxz + dyz)/2 − dz² is +0.03, with z along the axis of Vzz; Cu2's d orbitals hold 9.73 electrons, and dxy + dx²−y² − (dxz + dyz)/2 − dz² is +0.03, with z along the axis of Vzz; Cu3's d orbitals hold 9.69 electrons, and dxy + dx²−y² − (dxz + dyz)/2 − dz² is 0.00, with z along the axis of Vzz. These counts move charge from anions to cations, so they compare only between sites with like neighbours, and to about 0.03 electron. A positive imbalance makes Vzz more positive, but uneven p orbitals, which aren't counted, often outweigh it.", "At Ca, Ge, P1 and P2, a coarser mesh of k-points may change the gradient by up to a quarter, or by 0.04 × 10²¹ V/m² where it is small."]}, "run_times": {"this_property": ["r²SCAN single point with electric field gradients (10 atoms, 2,560 k-points): 32 s on 16 vCPUs (AMD EPYC).", "r²SCAN single point with electric field gradients (10 atoms, 1,152 k-points): 63 s on 4 vCPUs (AMD EPYC).", "r²SCAN single point (10 atoms, 588 k-points): 47 s on 4 vCPUs (AMD EPYC).", "Together these used 16 vCPU-minutes."]}}